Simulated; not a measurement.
{"formula": "Sb2SeS2", "space_group": "Pnma", "property": "Seebeck coefficient against doping and temperature", "of": {"carriers": "electrons"}, "method": {"name": "Boltzmann equation at a constant relaxation time, on r²SCAN's bands with spin–orbit coupling and without rVV10", "program": "The DFT code and BoltzTraP2 26.3.1", "known_error": "In our tests on 18 doped crystals with gaps under 1 eV in r²SCAN, it missed 76 measured coefficients by 24 μV/K in the median, and nine in ten by under 100. Our checks add no k-points between the lines that a note describes, so a value can occasionally be off by several times what they show, above all where many bands cross near an edge, as in a supercell."}, "notes": ["Each mass is that of one parabolic band with as many electrons and the same conductivity or Seebeck coefficient. Those are of the electrons alone, and count the undoped crystal's own among them.", "While one sign of carrier conducts, the coefficient depends on how the relaxation time changes with energy, and not on its length. The second set of values has scattering in proportion to the density of states, which in doped crystals missed measurements by more, nearly always falling short, and sometimes had the wrong sign.", "The highest power factor is sought among the dopings of 10¹⁷ to 10²¹ per cm³ that give the coefficient the carriers' own sign, and leave the Fermi level within 0.5 eV of the gap.", "Doping only moves the Fermi level in the static crystal's bands, which is crude at 10²¹ per cm³. Phonon drag and polarons are left out, and whether the crystal can be so doped or so heated isn't calculated.", "The remaining notes are on the crystal's structure and ground state.", "Without spin–orbit coupling, a narrow gap in r²SCAN+rVV10 of a compound of Sb, Te, Hg or Tl can be too wide as well as too narrow."], "caution": "Some of these results are doubtful; see the notes after them.", "values": {"net_doping_per_cm3": [1e+18, 1e+19, 1e+20, 1e+21], "seebeck_coefficient_microvolt_per_K": {"300 K": [-528, -335, -180, -41], "600 K": [-533, -451, -262, -73], "900 K": [-133, -383, -295, -99]}, "seebeck_coefficient_with_scattering_by_density_of_states_microvolt_per_K": {"300 K": [-425, -232, -91, -47], "600 K": [-187, -365, -199, -71], "900 K": [154, -153, -251, -90]}, "seebeck_coefficient_by_axis_microvolt_per_K": {"a": {"300 K": [-489, -296, -134, -18], "600 K": [-303, -392, -207, -44], "900 K": [164, -175, -245, -74]}, "b": {"300 K": [-534, -342, -186, -42], "600 K": [-558, -457, -266, -75], "900 K": [-173, -400, -298, -100]}, "c": {"300 K": [null, null, null, -16], "600 K": [null, null, null, -51], "900 K": [null, null, null, -88]}}, "conductivity_over_relaxation_time_1e18_per_ohm_m_s": {"300 K": [0.1, 0.99, 9.2, 98], "600 K": [0.11, 0.94, 9.4, 90], "900 K": [0.68, 1.1, 9.1, 84]}, "conductivity_over_relaxation_time_by_axis_1e18_per_ohm_m_s": {"a": {"300 K": [0.022, 0.22, 1.7, 7.6], "600 K": [0.02, 0.14, 1.2, 6.9], "900 K": [0.16, 0.16, 1.0, 6.4]}, "b": {"300 K": [0.26, 2.5, 24, 280], "600 K": [0.3, 2.6, 26, 260], "900 K": [1.7, 3.1, 25, 240]}, "c": {"300 K": [null, null, null, 9.0], "600 K": [null, null, null, 8.0], "900 K": [null, null, null, 7.6]}}, "undoped_seebeck_coefficient_microvolt_per_K": {"300 K": null, "600 K": null, "900 K": -77}, "undoped_seebeck_coefficient_with_scattering_by_density_of_states_microvolt_per_K": {"300 K": 677, "600 K": 344, "900 K": 183}, "undoped_seebeck_coefficient_by_axis_microvolt_per_K": {"a": {"300 K": 520, "600 K": 311, "900 K": 201}, "b": {"300 K": null, "600 K": null, "900 K": -118}, "c": {"300 K": null, "600 K": null, "900 K": null}}, "undoped_conductivity_over_relaxation_time_1e18_per_ohm_m_s": {"300 K": null, "600 K": 0.061, "900 K": 0.67}, "undoped_conductivity_over_relaxation_time_by_axis_1e18_per_ohm_m_s": {"a": {"300 K": 4.4e-05, "600 K": 0.02, "900 K": 0.17}, "b": {"300 K": null, "600 K": 0.15, "900 K": 1.7}, "c": {"300 K": null, "600 K": null, "900 K": null}}, "undoped_carriers_of_each_sign_per_cm3": {"300 K": 460000000000000.0, "600 K": 3e+17, "900 K": 3.8e+18}, "fermi_level_above_the_conduction_band_bottom_eV": {"300 K": [-0.08, -0.02, 0.06, 0.22], "600 K": [-0.24, -0.12, 0.01, 0.22], "900 K": [-0.3, -0.23, -0.05, 0.21]}, "conductivity_mass_in_electron_masses": {"300 K": [0.28, 0.29, 0.31, 0.29], "600 K": [0.3, 0.3, 0.3, 0.31], "900 K": [0.31, 0.31, 0.31, 0.33]}, "seebeck_mass_in_electron_masses": {"300 K": [1.3, 1.4, 1.7, 1.4], "600 K": [1.7, 1.7, 1.7, 1.3], "900 K": [1.5, 1.5, 1.5, 1.2]}, "highest_power_factor_over_relaxation_time_1e10_W_per_m_K2_s": {"300 K": 43, "600 K": 86, "900 K": 110}, "doping_at_that_power_factor_per_cm3": {"300 K": 4e+20, "600 K": 4e+20, "900 K": 4e+20}, "seebeck_coefficient_at_that_power_factor_microvolt_per_K": {"300 K": -107, "600 K": -161, "900 K": -175}, "gap_of_these_bands_eV": 0.53}, "structure": {"cell": {"a": 8.658, "b": 5.49, "c": 11.823}, "sites": [["Sb", "4c", 0.138, 0.25, 0.2345], ["Sb", "4c", 0.1504, 0.25, 0.9054], ["Se", "4c", 0.3411, 0.25, 0.0732], ["S", "4c", 0.3635, 0.25, 0.7662], ["S", "4c", 0.4018, 0.25, 0.3962]], "relaxed_in": "r²SCAN+rVV10", "starting_structure": "a calculated one from the Alexandria database"}, "ground_state": {"method": "r²SCAN+rVV10", "program": "dft", "energy_above_hull_meV_per_atom": 89, "magnetic_order": "none"}, "notes_on_the_results": {"notes": ["The undoped crystal's own electrons and holes change the coefficient by 10 μV/K or more up to 10¹⁸ per cm³ at 600 K and up to 10¹⁹ at 900 K, and the second set's often at heavier doping and lower temperature too. Those values hang on the gap, and on giving electrons and holes the same relaxation time. r²SCAN usually makes a gap too narrow. HSE06 gives these bands a gap of 0.73 eV.", "The bands have a gap of 0.53 eV, against a gap of 0.54 eV without spin–orbit coupling.", "Within 0.3 eV of their bottom, the conduction bands have minima at the zone-boundary point k = (0, 0.5, 0.5) (one valley, shared by 2 bands). Here k is in the reciprocal axes of the conventional cell. Valleys with a barrier of under 15 meV between them count as one. Where two bands cross, the interpolation can make the crossing look like a valley.", "The sums count the calculated bands' states within 1.2 eV of the band edges, with BoltzTraP2's limit on the Fermi function's argument (fd._FD_XMAX) set to 60. For the second set, our script finds the mean squared velocity at each energy in bins of 0.005 meV, on up to eight randomly shifted k-meshes.", "BoltzTraP2 interpolated the bands from 1,203 k-points that symmetry leaves distinct, and misses further points near the edges by about 4 meV. The crystal's lattice planes lie up to 11.8 Å apart, so each k-point near a band edge was put on a line of 16 across the zone, at right angles to those planes. As a check, the sums were repeated with lines of half as many, and with a Fourier series that is smoother from one line to the next, each time with other random shifts. That changes the given tables of Seebeck coefficients and conductivities by 5% or less, with a coefficient's size taken as at least 86 μV/K and at most 500. Any that it changes by over 5%, or doesn't give, is null, as is an axis's coefficient wherever its conductivity is. So is any mass or power factor that rests on one, or itself changes by over 10%, or whose best doping isn't settled.", "The undoped values hang on the gap, and the coefficient above all on the assumption that electrons and holes have the same relaxation time. At 900 K the two sets disagree even in its sign, so the bands alone don't settle it. At 300 K they hold only for a perfect crystal, since a real one's defects can outnumber so few carriers.", "The values without an axis are for grains of all orientations side by side. It can conduct under 5% as well along a and along c as it does at best, so the coefficient there is of little use, and a few carriers of the other sign can set it.", "The remaining notes are on the crystal's structure and ground state.", "Another structure of this formula, one built by analogy with a form of Sb₂Te₂Se, in space group R-3m, whose strongest bonds, judged by their lengths, form layers, lies 13 meV per atom below the crystal."]}, "run_times": {"this_property": ["r²SCAN single point (20 atoms, 24 k-points): 18 s on 4 vCPUs (Intel Xeon 6975P-C).", "r²SCAN single point (20 atoms, 80 k-points): 13 s on 16 vCPUs (AMD EPYC).", "r²SCAN single point with band energies (20 atoms, 54 k-points, bands at 79 k-points): 18 s on 16 vCPUs (AMD EPYC).", "r²SCAN single point with band energies, 3 runs (20 atoms, 54 k-points): from 24 s (bands at 22 k-points) to 44 s (bands at 35 k-points) on 4 vCPUs, summing to 1.8 min.", "r²SCAN+SOC single point with band energies, 5 runs (20 atoms, 36 k-points): from 40 s (bands at 24 k-points) to 2.6 min (bands at 160 k-points) on 16 vCPUs (AMD EPYC), summing to 9.5 min.", "r²SCAN+SOC single point with band energies, 5 runs (20 atoms, 36 k-points, bands at 145 k-points): 2.8 to 7.1 min each on 16 vCPUs (Intel Xeon), summing to 24 min.", "BoltzTraP2, band interpolation and Boltzmann transport, 3 runs (20 atoms, 20 bands): from 24 s to 36 s (both of those: 1,203 irreducible k-points) on 4 vCPUs (AMD EPYC), summing to 88 s.", "BoltzTraP2, band interpolation and search for valleys (20 atoms, 20 bands, 484 irreducible k-points): 9 s on 4 vCPUs (AMD EPYC).", "Together these used 9.3 vCPU-hours."]}}